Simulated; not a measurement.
{"formula": "Li2Si", "space_group": "R-3m", "property": "Seebeck coefficient against doping and temperature", "of": {"carriers": "holes"}, "method": {"name": "Boltzmann equation at a constant relaxation time, on HSE06's bands with spin–orbit coupling, as our own script fitted them to its levels and r²SCAN's", "program": "The DFT code and BoltzTraP2 26.3.1", "known_error": "In our tests on five undoped semimetals at 300 K, it had the wrong sign in two, and missed the measured coefficients by 8 to 79 μV/K, while it gave another, Fe₂VAl, a false gap of about 1 eV. In later tests with the DFT code on ScAs and WSi₂, whose bands overlap by over 1 eV, it had the right signs, and missed their small coefficients by up to 7 μV/K. Our only test on a doped crystal whose bands overlap by over 0.1 eV in r²SCAN was Cu₃SbSe₄, which is really a semiconductor, and there it missed measured coefficients by up to 370 μV/K."}, "notes": ["Each mass is that of one parabolic band with as many holes and the same conductivity or Seebeck coefficient. Those are of the holes alone, and count the undoped crystal's own among them. The Seebeck mass is null where no such band was found.", "The values without an axis are for grains of all orientations side by side.", "While one sign of carrier conducts, the coefficient depends on how the relaxation time changes with energy, and not on its length. The second set of values has scattering in proportion to the density of states, which in doped crystals missed measurements by more, nearly always falling short, and sometimes had the wrong sign. Among undoped semimetals it had the measured sign in CoSi, NbP, NbAs, TaAs and ScAs, but on r²SCAN's bands not in Fe₂VAl.", "Doping only moves the Fermi level in the static crystal's bands, which is crude at 10²¹ per cm³. Phonon drag and polarons are left out, and whether the crystal can be so doped or so heated isn't calculated.", "The remaining notes are on the crystal's structure and ground state.", "A real form can lie above another if it is made at high pressure or temperature. DFT can also misrank two forms, as r²SCAN puts rutile above anatase, and hcp Co above bcc."], "caution": "Some of these results are doubtful; see the notes after them.", "structure": {"cell": {"a": 4.343, "c": 18.48}, "sites": [["Li", "6c", 0, 0, 0.1448], ["Li", "6c", 0, 0, 0.2949], ["Si", "6c", 0, 0, 0.4387]], "relaxed_in": "r²SCAN", "starting_structure": "a calculated one from the Materials Project"}, "values": {"net_doping_per_cm3": [1e+18, 1e+19, 1e+20, 1e+21], "seebeck_coefficient_microvolt_per_K": {"300 K": [-3, -3, -3, -3], "600 K": [-5, -5, -5, -6], "900 K": [-7, -7, -7, -9]}, "seebeck_coefficient_with_scattering_by_density_of_states_microvolt_per_K": {"300 K": [-1, -1, -1, -2], "600 K": [-2, -2, -2, -3], "900 K": [-2, -2, -2, -5]}, "seebeck_coefficient_by_axis_microvolt_per_K": {"a": {"300 K": [-2, -2, -2, -3], "600 K": [-5, -5, -5, -6], "900 K": [-7, -7, -7, -8]}, "c": {"300 K": [-4, -4, -4, -4], "600 K": [-9, -9, -9, -9], "900 K": [-14, -14, -13, -14]}}, "conductivity_over_relaxation_time_1e18_per_ohm_m_s": {"300 K": [390, 390, 390, 370], "600 K": [390, 390, 390, 370], "900 K": [390, 390, 390, 370]}, "conductivity_over_relaxation_time_by_axis_1e18_per_ohm_m_s": {"a": {"300 K": [520, 520, 520, 500], "600 K": [520, 520, 520, 500], "900 K": [520, 520, 510, 500]}, "c": {"300 K": [140, 140, 130, 130], "600 K": [140, 140, 130, 130], "900 K": [140, 140, 140, 130]}}, "undoped_seebeck_coefficient_microvolt_per_K": {"300 K": -3, "600 K": -5, "900 K": -7}, "undoped_seebeck_coefficient_with_scattering_by_density_of_states_microvolt_per_K": {"300 K": -1, "600 K": -2, "900 K": -2}, "undoped_seebeck_coefficient_by_axis_microvolt_per_K": {"a": {"300 K": -2, "600 K": -5, "900 K": -7}, "c": {"300 K": -4, "600 K": -9, "900 K": -14}}, "undoped_conductivity_over_relaxation_time_1e18_per_ohm_m_s": {"300 K": 390, "600 K": 390, "900 K": 390}, "undoped_conductivity_over_relaxation_time_by_axis_1e18_per_ohm_m_s": {"a": {"300 K": 520, "600 K": 520, "900 K": 520}, "c": {"300 K": 140, "600 K": 140, "900 K": 140}}, "undoped_carriers_of_each_sign_per_cm3": {"300 K": 3.9e+21, "600 K": 4e+21, "900 K": 4e+21}, "fermi_level_below_the_valence_band_top_eV": {"300 K": [2.17, 2.17, 2.18, 2.28], "600 K": [2.17, 2.17, 2.18, 2.28], "900 K": [2.17, 2.17, 2.18, 2.28]}, "conductivity_mass_in_electron_masses": {"300 K": [0.65, 0.65, 0.66, 0.7], "600 K": [0.66, 0.66, 0.66, 0.7], "900 K": [0.66, 0.66, 0.66, 0.7]}, "seebeck_mass_in_electron_masses": {"300 K": [null, null, null, null], "600 K": [null, null, null, null], "900 K": [0.15, 0.15, 0.14, 0.13]}, "overlap_of_these_bands_eV": 3.24}, "ground_state": {"method": "r²SCAN", "program": "dft", "energy_above_hull_meV_per_atom": 37, "magnetic_order": "none"}, "notes_on_the_results": {"notes": ["The bands are r²SCAN's, corrected by a fit to HSE06's own levels at 64 k-points. Near the edges the fit misses a point that is left out of it by about 7 meV, on average.", "The bands have an overlap of 3.24 eV, against an overlap of 2.96 eV in r²SCAN with spin–orbit coupling. A narrow gap or an overlap can change much with the method, and these results with it.", "Within 0.3 eV of their top, the valence bands have maxima at a point near k = (0, 0, 0.78) (2 valleys). Here k is in the reciprocal axes of the conventional cell. Valleys with a barrier of under 15 meV between them count as one.", "BoltzTraP2 interpolated the bands from 819 k-points that symmetry leaves distinct, and misses further points in and around the overlap by about 8 meV.", "If the real crystal has a gap, even HSE06 may leave it too narrow or closed, since the structure was relaxed without one, which can move the bonds that set it.", "The undoped crystal's own electrons and holes change the coefficient by 10 μV/K or more up to 10²¹ per cm³ at 300 K, up to 10²¹ at 600 K and up to 10²¹ at 900 K, and the second set's often at heavier doping and lower temperature too. Those values, of which some even have their sign reversed, hang on the overlap, and on giving electrons and holes the same relaxation time.", "The undoped values hang on the overlap, and the coefficient above all on the assumption that electrons and holes have the same relaxation time.", "No doping that was calculated gives the coefficient the carriers' own sign, so they have no power factor.", "The remaining notes are on the crystal's structure and ground state.", "Another structure of this formula, one from OQMD in space group C2/m, lies 32 meV per atom below the crystal."]}, "run_times": {"this_property": ["r²SCAN+SOC single point with band energies, 8 runs (6 atoms, 675 k-points): from 5 s (bands at 16 k-points) to 16 s (bands at 259 k-points) on 16 vCPUs (AMD EPYC), summing to 67 s.", "Gaussian-process model of a hybrid's correction to the bands, 3 runs: 1 s each on 4 vCPUs (Intel Xeon), summing to 3 s.", "HSE06+SOC single point with band energies, 2 runs (6 atoms, 108 k-points, light settings): 25 s (bands at 20 k-points) and 42 s (bands at 28 k-points) on 16 vCPUs (AMD EPYC).", "BoltzTraP2, band interpolation and Boltzmann transport (6 atoms, 8 bands, 819 irreducible k-points): 27 s on 4 vCPUs (Intel Xeon).", "BoltzTraP2, band interpolation and search for valleys (6 atoms, 8 bands, 819 irreducible k-points): 22 s on 4 vCPUs (Intel Xeon).", "Together these used 39 vCPU-minutes."]}}